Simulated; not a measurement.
{"formula": "Sr4MnTiO8", "space_group": "Cmmm", "property": "vacancy", "of": {"defect": "Ti vacancy", "charge": 0}, "method": {"name": "r²SCAN+U (U = 1.7 eV on Mn and 1.4 eV on Ti) supercell, relaxed in a fixed cell", "program": "dft", "known_error": ""}, "notes": ["It is in an antiferromagnetic supercell of 84 atoms that repeats every 10.3 Å.", "With a U, the energy of elemental Ti has a shift that is fitted to measured formation enthalpies.", "In the compound the chemical potential of Ti is at most its element's, and wherever it is lower, the vacancy costs less by as much.", "Only the neutral defect was calculated, though in a crystal with a gap a charged one may cost less.", "The remaining notes are on the crystal's structure and ground state.", "In our tests on oxides, the gap in r²SCAN with a U missed measured ones by 0.5 eV on average, and was about as often too wide as too narrow.", "r²SCAN+U can choose the wrong magnetic order, or give one to a crystal that really has none."], "structure": {"cell": {"a": 5.424, "b": 12.557, "c": 5.423}, "sites": [["Sr", "4i", 0, 0.3544, 0], ["Sr", "4j", 0, 0.1445, 0.5], ["Mn", "2a", 0, 0, 0], ["Ti", "2c", 0.5, 0, 0.5], ["O", "4i", 0, 0.1553, 0], ["O", "4j", 0, 0.342, 0.5], ["O", "8o", 0.2466, 0, 0.2461]], "relaxed_in": "r²SCAN+U (U = 1.7 eV on Mn and 1.4 eV on Ti)", "starting_structure": "a calculated one, made by putting other elements into a structure from the Materials Project or the Crystallography Open Database and relaxing it with the learned potential PET-OMat"}, "values": {"formation_energy_with_its_atom_put_in_its_element_eV": 14.16, "element_as": "Ti's fitted energy", "change_of_net_moment_muB": 2.0}, "ground_state": {"method": "r²SCAN+U", "program": "dft", "energy_above_hull_meV_per_atom": 0, "magnetic_order": "antiferromagnetic"}, "notes_on_the_results": {"notes": ["Relaxing moves the nearest atoms: 6 O by between 0.37 Å inwards and 0.20 Å outwards. That counts only the distance from the site, and the whole move is up to 1.34 Å. The distances that shorten by 0.4 Å or more, to under 3.6 Å, are 1 O–O from 2.78 to 1.34 Å and 1 O–O from 3.89 to 3.33 Å.", "The crystal's gap in r²SCAN+U is 2.13 eV, and the vacancy leaves 1.0 empty states in it, about 0.5 eV above the valence band, and 1.0 empty states in it, about 1.1 eV above the valence band, and 1.0 empty states in it, about 1.7 eV above the valence band.", "If Ti's charge in the crystal is +4, as was assumed, its vacancy leaves four holes. A U can hold them on single atoms, so relaxations were started with them on chosen atoms, and with none chosen. In the lowest, no single atom with a U takes up much of them. Every start ended in that state. No start put a lone hole on a single anion. Other placements may be lower.", "A learned potential (PET-OMat) gave DFT its first guess. It also pushed the atoms around this vacancy to look for other minima, and the lowest that it reached in that way led DFT to the form that counts. Such a search can miss a still lower one. Five further starting structures for DFT had a new bond or two between the vacancy's anions, or one anion moved into the empty site. Those gave no clearly lower form. Also relaxed: the same site from a starting structure with an anion in the empty site, 0.08 eV higher (its largest move is O's 1.59 Å and its shortest new contact is O–O at 1.36 Å); the same site from a starting structure with an anion in the empty site, 0.31 eV higher (its largest move is O's 1.23 Å and its shortest new contact is O–O at 1.34 Å); the same site from a starting structure with bonded anions, 0.36 eV higher (its largest move is O's 1.43 Å and its shortest new contact is O–O at 1.38 Å); the same site from its first guess, 0.39 eV higher; the same site from a starting structure with bonded anions, 0.42 eV higher."]}, "run_times": {"this_property": ["The learned potential PET-OMat, relaxations of a supercell with a vacancy (83 atoms, 1 defect position): 36 s on 16 vCPUs (AMD EPYC).", "r²SCAN+U relaxation in a fixed cell, 23 runs (6 k-points, spin-polarised): from 67 s (84 atoms, 6 steps) to 6.3 min (83 atoms, 18 steps) on 16 vCPUs, summing to 64 min.", "r²SCAN+U single point (28 atoms, 18 k-points, spin-polarised): 28 s on 4 vCPUs (AMD EPYC).", "r²SCAN+U single point, 3 runs (spin-polarised): from 15 s (28 atoms, 54 k-points) to 2.7 min (83 atoms, 18 k-points) on 16 vCPUs, summing to 5.0 min.", "Together these used 19 vCPU-hours.", "Its runs, timed or not, include those on the perfect crystal, but not any shared ones behind its element's energy."]}}